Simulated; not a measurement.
{"formula": "LaRh4As3", "space_group": "P4/mmm", "property": "orbital make-up of the electronic states", "method": {"name": "r²SCAN, with Löwdin's projections of the states", "program": "our DFT code", "known_error": "In our tests on 61 crystals, our DFT code and VASP agreed within 0.05 eV on a centre and 1 point on a share nine times in ten, but another choice of orbitals often changes a share by 10 to 60% of itself, and typically moves a centre by 0.1 eV, or by 0.3 for an early metal's d and 0.7 for a metal's p."}, "notes": ["Our DFT code projects the states on free atoms' orbitals, made orthogonal by Löwdin's method, and our own script averages over energy, so counts and shares are approximate.", "A shell's centre is the mean energy of the middle 80% of its filled states, over all its element's atoms, and its marks are the means around their 10% and 90% points. Its count includes its share of the bonds, so a formally empty shell has one too.", "Energies are from the Fermi level, and states are counted down to −12 eV, or −17 for La 5d, As 4s and As 4p. A shell may have gaps between its marks, so its centre is a mean and needn't be a level. Weight in a distant band can pull a mark far out, and the centre too.", "Densities of states are of both spins, and are converged to about 5%, except beside narrow peaks and in dips. Those at the Fermi level are averaged over about 0.1 eV, so beside a steep edge they take in its tail.", "The rest of the states lies in shells that aren't named, such as most elements' outer s, or in no orbital, as between the atoms. Most metals' empty p shells aren't projected on, so their neighbours' counts and shares take in part of that weight.", "The d shell of La is wide enough to take in part of the neighbours' states, so its weight in the filled states and at the Fermi level can be too high.", "The f shell of La is empty in the free atom, so its count is mixed in from other states, and its weight in the filled states and at the Fermi level depends much on the projection."], "structure": {"cell": {"a": 4.048, "c": 8.705}, "sites": [["La", "1a", 0, 0, 0], ["Rh", "4i", 0, 0.5, 0.3345], ["As", "1b", 0, 0, 0.5], ["As", "2h", 0.5, 0.5, 0.1803]], "relaxed_in": "r²SCAN", "starting_structure": "a calculated one from the Alexandria database"}, "values": {"filled_shells": {"La 5d": {"electrons_per_atom": 2.1, "centre_eV": -2.95, "lower_mark_eV": null, "upper_mark_eV": -0.2}, "La 4f": {"electrons_per_atom": 0.2, "centre_eV": -1.83, "lower_mark_eV": -5.0, "upper_mark_eV": -0.2}, "Rh 4d": {"electrons_per_atom": 8.2, "centre_eV": -3.05, "lower_mark_eV": -5.5, "upper_mark_eV": -1.3}, "As 4s": {"electrons_per_atom": 1.5, "centre_eV": -12.35, "lower_mark_eV": -13.2, "upper_mark_eV": -7.2}, "As 4p": {"electrons_per_atom": 3.4, "centre_eV": -4.83, "lower_mark_eV": -6.5, "upper_mark_eV": -1.6}}, "states_at_the_fermi_level_per_eV_per_atom": 0.46, "mean_states_per_eV_per_atom_in_ranges_from_the_fermi_level": {"−1.5 to 0 eV": 0.55, "−0.3 to 0 eV": 0.5, "0 to 0.3 eV": 0.6, "0 to 1.5 eV": 0.65}, "shares_at_the_fermi_level_percent": {"Rh 4d": 47, "As 4p": 21, "La 5d": 20, "As 4s": 3, "La 4f": 3, "the rest": 6}, "states_at_the_fermi_level_per_eV_per_atom_of_its_element": {"La 5d": 0.74, "La 4f": 0.12, "Rh 4d": 0.43, "As 4s": 0.04, "As 4p": 0.26}}, "ground_state": {"method": "r²SCAN", "program": "our DFT code", "energy_above_hull_meV_per_atom": 49, "magnetic_order": "none"}, "notes_on_the_results": {"notes": ["Part of La 5d lies far down, among the s bands, which pull its lower mark down to −8.9 eV, so that isn't given as a value.", "Within 1.5 eV of the Fermi level the density of states, per eV and atom and averaged over about 0.1 eV, is highest (1.19) at the lower end of that range. Within 1.5 eV of the Fermi level it is lowest (0.39) at −0.65 eV."]}, "run_times": {"this_property": ["Our DFT code, r²SCAN single point with density of states (8 atoms, 324 k-points, 2,048-point k-mesh for the density of states): 16 s on 16 vCPUs (AMD EPYC)."]}}